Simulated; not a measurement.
{"formula": "ZnMo2O4", "space_group": "P1", "property": "effective masses", "method": {"name": "r²SCAN+U without spin–orbit coupling or phonons, as the bare bands' conductivity masses, averaged over each edge's carriers at 300 K", "program": "The DFT code and BoltzTraP2 26.3.1"}, "notes": ["A carrier's mass is the harmonic mean over directions.", "The distance to the next band is the least at one k-point, among the states within 0.1 eV of the edge.", "The moments are held in their order, which a real crystal may have lost at 300 K. Another order, even of nearly the same energy, can halve or double a heavy mass.", "These masses can depend strongly on the U, and with the same U two codes differed by a quarter in one of our tests. Real carriers in such a crystal may hop as small polarons, which are left out.", "The remaining notes are on the crystal's structure and ground state.", "The gap in r²SCAN+U may be too narrow, but a U on Mo or W can also open a gap in a crystal that is really a metal.", "r²SCAN+U can choose the wrong magnetic order, or give one to a crystal that really has none."], "caution": "Some of these results are doubtful; see the notes after them.", "values": {"electron_mass_mₑ": 0.49, "electron_masses_by_direction_mₑ": {"at 14° from [1−10]": 0.48, "at 23° from [11−1]": 0.49, "at 6° from [111]": 0.52}, "electron_density_of_states_mass_mₑ": 0.48, "effective_density_of_conduction_states_at_300_K_per_cm3": 8.3e+18, "distance_to_the_next_conduction_band_of_its_spin_eV": 0.45, "hole_mass_mₑ": 8.4, "hole_masses_by_direction_mₑ": {"at 5° from the normal to the ac plane": 5.4, "at 5° from a": 6.9, "at 2° from the normal to the ab plane": 41}, "hole_density_of_states_mass_mₑ": 4.6, "effective_density_of_valence_states_at_300_K_per_cm3": 2.4e+20, "distance_to_the_next_valence_band_of_its_spin_eV": 0.01}, "structure": {"cell": {"a": 6.098, "b": 6.139, "c": 15.323, "alpha": 85.02, "beta": 85.47, "gamma": 61.2}, "sites": [["Zn", "1a", 0, 0, 0], ["Zn", "1a", 0.0247, 0.0154, 0.2524], ["Zn", "1a", 0.2829, 0.2733, 0.9512], ["Zn", "1a", 0.3182, 0.3089, 0.5879], ["Zn", "1a", 0.3496, 0.3372, 0.3372], ["Zn", "1a", 0.6365, 0.6255, 0.6709], ["Mo", "1a", 0.0504, 0.5112, 0.126], ["Mo", "1a", 0.1091, 0.6211, 0.7955], ["Mo", "1a", 0.1271, 0.1249, 0.7965], ["Mo", "1a", 0.3378, 0.8186, 0.4632], ["Mo", "1a", 0.5264, 0.0235, 0.1269], ["Mo", "1a", 0.5312, 0.5289, 0.1303], ["Mo", "1a", 0.5863, 0.5783, 0.9488], ["Mo", "1a", 0.6256, 0.1046, 0.7973], ["Mo", "1a", 0.6986, 0.6783, 0.2946], ["Mo", "1a", 0.8297, 0.3207, 0.4617], ["Mo", "1a", 0.8336, 0.828, 0.4603], ["Mo", "1a", 0.9855, 0.969, 0.6293], ["O", "1a", 0.0165, 0.0045, 0.3827], ["O", "1a", 0.1429, 0.6636, 0.5452], ["O", "1a", 0.1533, 0.1386, 0.5397], ["O", "1a", 0.1871, 0.1774, 0.0598], ["O", "1a", 0.2448, 0.671, 0.037], ["O", "1a", 0.285, 0.8062, 0.7174], ["O", "1a", 0.3048, 0.3028, 0.7171], ["O", "1a", 0.3667, 0.3372, 0.2068], ["O", "1a", 0.3839, 0.8308, 0.2138], ["O", "1a", 0.4334, 0.4271, 0.8702], ["O", "1a", 0.4353, 0.9447, 0.8832], ["O", "1a", 0.5169, 0.5129, 0.3795], ["O", "1a", 0.5209, 0.9833, 0.3781], ["O", "1a", 0.6635, 0.6388, 0.5398], ["O", "1a", 0.669, 0.2385, 0.0394], ["O", "1a", 0.6732, 0.1302, 0.5451], ["O", "1a", 0.7193, 0.7012, 0.0522], ["O", "1a", 0.8004, 0.8049, 0.7126], ["O", "1a", 0.8113, 0.2712, 0.7142], ["O", "1a", 0.8473, 0.3733, 0.2117], ["O", "1a", 0.8662, 0.8442, 0.1999], ["O", "1a", 0.9507, 0.4314, 0.8821], ["O", "1a", 0.9544, 0.9426, 0.8735], ["O", "1a", 0.9993, 0.51, 0.3824]], "relaxed_in": "r²SCAN+U (U = 2.7 eV on Mo)", "starting_structure": "a calculated one from the Materials Project"}, "ground_state": {"method": "r²SCAN+U", "program": "dft", "energy_above_hull_meV_per_atom": 36, "magnetic_order": "antiferromagnetic"}, "notes_on_the_results": {"notes": ["HSE06 puts a band edge in another valley, so the masses may differ from these.", "The magnetic cell is twice as large as the crystal's primitive cell. That folds the bands, so the next band can be the same one, brought from another wavevector.", "The remaining notes are on the crystal's structure and ground state.", "The crystal's relaxation began in space group Cm with 42 atoms in the primitive cell, and didn't keep that symmetry.", "The crystal lies 36 meV per atom above another structure of this formula, one from the Materials Project in space group Fd-3m.", "A U works against bonds between atoms of Mo or W, and favours moments in their place: in our tests with r²SCAN, it removed the pairs of MoO₂'s measured structure, and took the real La₂Mo₂O₇ from 9 to 67 meV per atom above the hull. This crystal has such bonds, so its energy above the hull is probably too high. Here such atoms have moments and lie near enough to bond, so those moments, the structure and any gap may be false."], "on_the_method": {"known_error": "We have no test on magnets or on bands as narrow as its holes', whose masses depend strongly on the functional and the U, and whose real carriers often hop as small polarons."}}, "run_times": {"this_property": ["r²SCAN+U single point with band energies, 10 runs (84 atoms, 36 k-points, spin-polarised): from 2.8 min (bands at 7 k-points) to 18 min (bands at 160 k-points) on 16 vCPUs (AMD EPYC), summing to 1.8 h.", "BoltzTraP2, band interpolation and Boltzmann transport (84 atoms, 30 bands, 477 irreducible k-points): 26 s on 4 vCPUs (AMD EPYC).", "Together these used 30 vCPU-hours."]}}